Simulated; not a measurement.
{"material": "Mo₃Ge on InP(001)", "family": "metallic compounds on III–V and II–VI semiconductors", "design": {"semiconductor": "InP", "face": "(001)", "contact": "Mo3Ge"}, "name": "Mo₃Ge on InP(001)", "semiconductor": "InP", "semiconductor_face": "(001)", "contact": "Mo3Ge", "contact_structure": "A15", "contact_space_group": "Pm-3n", "spin": "none, so any magnetic order is left out", "terminating_element": null, "segregated_element": null, "method": "Periodic cells of alternating semiconductor and contact, each with two interfaces and its own orientation of the contact, which takes the strain. The learned potential PET-MAD chose each cell's endings and arrangement. Our DFT code then relaxed all but the semiconductor's middle in r²SCAN (PAW, 480 eV). A barrier joins r²SCAN's Fermi level to the bulk's HSE06 band edges through the electrostatic potential in that middle, with spin–orbit coupling in the valence edge. It and the interface energy are means of the cell's two interfaces. The interface energy is against the bulk semiconductor and the strained contact, whose strain energy is the learned potential's, at the chemical potentials given, which are in the middle of any range that is left free, and against the pure element for any added atoms. That with no reservoir has each cell at the potentials that favour it least, of those that the two crystals allow. A relaxation has settled once its forces are under 0.12 eV/Å and the next step promises under 0.03 eV, or once they are under 0.35 eV/Å and two steps have gained under 0.03 eV.", "check_against_measurements": {"summary": "This method failed its comparison with measurements on such contacts. Against 47 published barriers of cleanly laid contacts on III–V crystals, nearly all pure metals and two on an antimony-covered face, it was 0.30 eV off (root mean square), and 0.19 eV too low on average. The difference between two contacts on one crystal was 0.22 eV off, which is worse than the 0.17 eV of predicting none, though the difference between two semiconductors under one metal did beat that. These compounds, the ordered alloys and interface energies are unchecked. So these values are this method's, and aren't known to be a real contact's.", "properties": {}}, "notes": ["with one cell, the barrier is that of the arrangement found, and another search could give a different one", "every interface is clean and at 0 K; the search lets the outer 3 to 4 Å of each crystal mix, which for a reactive metal can take up most or all of the contact, as that may be only 11 Å thick", "the search is short and can miss the lowest arrangement, and the barriers have no image lowering or band bending", "the k-mesh is shifted to leave out the zone's centre, so states at a band's very edge aren't sampled; a negative barrier means that the Fermi level lies in the band, and its size is rough", "VASP supplied the band edges' small steps from the k-mesh to the true extrema, and the spin–orbit shift"], "caution": "Some of these results are doubtful; see the notes after them.", "electron_barrier_eV": 0.29, "hole_barrier_eV": 1.05, "hse06_band_gap_eV": 1.34, "interface_energy_J_per_m2": 0.84, "interface_energy_with_no_reservoir_J_per_m2": 1.19, "values_are": "means over the cells", "cells_without_a_result": 0, "barrier_standard_error_eV": 0.14, "barrier_standard_error_is": "from the 0.14 eV by which such a contact's cells usually scatter", "chemical_potentials_against_the_elements_eV": {"In": -0.38, "P": -0.38, "Mo": -0.11, "Ge": -0.32}, "cells": [{"contact_face": "(110)", "contact_strains_percent": [3.6, -2.3], "area_angstrom2": 104.6, "formula": "Ge18In48Mo72P55", "electron_barrier_eV": 0.29, "hole_barrier_eV": 1.05, "interface_energy_J_per_m2": 0.84, "rough_electron_barriers_at_the_semiconductors_upper_and_lower_faces_from_the_field_in_its_middle_eV": [0.2, 0.37], "k_mesh": [4, 2, 1], "largest_force_eV_per_angstrom": 0.108, "relaxation_settled": true, "thickest_mixed_layer_angstrom": 0.0, "contact_atoms": 90, "contact_atoms_over_3.6_angstrom_from_the_semiconductors": 54, "structure_from_the_learned_potential": {"lattice_angstrom": [[8.349, 0.0, 0.0], [0.0, 12.523, 0.0], [0.684, -2.084, 38.291]], "species": ["Ge", "Ge", "Ge", "Ge", "Ge", "Ge", "Mo", "Mo", "Mo", "Mo", "Mo", "Mo", "Mo", "Mo", "Mo", "Mo", "Mo", "Mo", "Mo", "Mo", "Mo", "Mo", "Mo", "Mo", "P", "P", "P", "P", "P", "P", "P", "In", "In", "In", "In", "In", "In", "P", "P", "P", "P", "P", "P", "In", "In", "In", "In", "In", "In", "P", "P", "P", "P", "P", "P", "In", "In", "In", "In", "In", "In", "P", "P", "P", "P", "P", "P", "In", "In", "In", "In", "In", "In", "P", "P", "P", "P", "P", "P", "In", "In", "In", "In", "In", "In", "P", "P", "P", "P", "P", "P", "In", "In", "In", "In", "In", "In", "P", "P", "P", "P", "P", "P", "In", "In", "In", "In", "In", "In", "P", "P", "P", "P", "P", "P", "In", "In", "In", "In", "In", "In", "P", "P", "P", "P", "P", "P", "Mo", "Mo", "Mo", "Mo", "Mo", "Mo", "Mo", "Mo", "Mo", "Mo", "Mo", "Mo", "Mo", "Mo", "Mo", "Mo", "Mo", "Mo", "Ge", "Ge", "Ge", "Ge", "Ge", "Ge", "Mo", "Mo", "Mo", "Mo", "Mo", "Mo", "Mo", "Mo", "Mo", "Mo", "Mo", "Mo", "Mo", "Mo", "Mo", "Mo", "Mo", "Mo", "Ge", "Ge", "Ge", "Ge", "Ge", "Ge", "Mo", "Mo", "Mo", "Mo", "Mo", "Mo", "Mo", "Mo", "Mo", "Mo", "Mo", "Mo", "Mo", "Mo", "Mo", "Mo", "Mo", "Mo"], "cartesian_positions_angstrom": [[5.344, 10.464, -15.732], [3.917, 6.31, -15.71], [2.536, 2.124, -15.712], [8.115, 6.3, -15.701], [6.713, 2.119, -15.7], [1.126, 10.477, -15.695], [7.483, 8.91, -14.897], [4.691, 0.601, -14.876], [4.556, 3.658, -14.875], [1.896, 4.784, -14.874], [1.77, 7.809, -14.865], [7.351, 12.001, -14.841], [4.63, 8.385, -14.031], [7.39, 4.219, -14.025], [3.241, 10.479, -14.012], [1.848, 0.027, -14.009], [6.01, 6.294, -13.975], [0.441, 2.132, -13.975], [5.88, 10.832, -13.031], [3.097, 2.49, -13.036], [3.325, 5.89, -13.035], [6.042, 1.885, -13.018], [0.683, 9.944, -12.976], [0.249, 6.614, -12.928], [6.776, 8.448, -12.66], [1.22, 4.231, -12.658], [2.549, 8.306, -12.65], [4.017, 0.067, -12.617], [5.195, 4.23, -12.595], [8.061, 12.116, -12.528], [8.176, 1.542, -11.641], [7.022, 6.285, -10.533], [1.936, 6.254, -10.436], [1.651, 10.338, -10.395], [2.25, 2.082, -10.374], [6.144, 10.504, -10.316], [5.932, 2.103, -10.215], [6.329, 8.315, -8.952], [6.267, 4.29, -8.93], [2.105, 12.45, -8.916], [2.119, 8.317, -8.862], [2.044, 4.187, -8.867], [6.22, 0.012, -8.742], [4.118, 12.479, -7.319], [4.158, 4.236, -7.426], [4.232, 8.313, -7.438], [0.036, 12.541, -7.382], [-0.026, 4.167, -7.379], [0.02, 8.352, -7.378], [4.169, 2.114, -5.932], [4.181, 6.271, -5.9], [4.176, 10.377, -5.896], [0.003, 2.091, -5.897], [-0.005, 6.262, -5.9], [0.004, 10.442, -5.906], [6.262, 10.436, -4.428], [6.262, 2.087, -4.428], [6.262, 6.262, -4.428], [2.087, 10.436, -4.428], [2.087, 2.087, -4.428], [2.087, 6.262, -4.428], [6.262, 0.0, -2.952], [6.262, 4.174, -2.952], [6.262, 8.349, -2.952], [2.087, 0.0, -2.952], [2.087, 4.174, -2.952], [2.087, 8.349, -2.952], [0.0, 8.349, -1.476], [0.0, 12.524, -1.476], [0.0, 4.174, -1.476], [4.174, 8.349, -1.476], [4.174, 12.524, -1.476], [4.174, 4.174, -1.476], [0.0, 10.436, 0.0], [0.0, 2.087, 0.0], [0.0, 6.262, 0.0], [4.174, 10.436, 0.0], [4.174, 2.087, 0.0], [4.174, 6.262, 0.0], [2.087, 6.262, 1.476], [2.087, 10.436, 1.476], [2.087, 2.087, 1.476], [6.262, 6.262, 1.476], [6.262, 10.436, 1.476], [6.262, 2.087, 1.476], [2.087, 8.349, 2.952], [2.087, 0.0, 2.952], [2.087, 4.174, 2.952], [6.262, 8.349, 2.952], [6.262, 0.0, 2.952], [6.262, 4.174, 2.952], [4.174, 4.174, 4.428], [4.174, 8.349, 4.428], [4.174, 12.524, 4.428], [0.0, 4.174, 4.428], [0.0, 8.349, 4.428], [0.0, 0.0, 4.428], [4.207, 6.285, 5.936], [4.129, 10.413, 5.938], [4.16, 2.084, 5.873], [0.06, 6.276, 5.92], [-0.048, 10.427, 5.929], [-0.004, 2.08, 5.896], [6.236, 2.047, 7.325], [6.323, 6.325, 7.378], [6.214, 10.434, 7.417], [2.092, 2.084, 7.344], [2.126, 6.272, 7.43], [2.027, 10.394, 7.413], [6.343, 4.166, 8.719], [2.054, 12.523, 8.816], [2.203, 4.151, 8.884], [6.133, 12.529, 8.9], [6.328, 8.379, 8.988], [2.003, 8.328, 9.021], [8.316, 0.206, 10.259], [0.028, 4.008, 10.264], [4.16, 8.316, 10.393], [4.338, 4.196, 10.353], [4.084, 0.112, 10.501], [8.308, 8.321, 10.768], [0.457, 10.63, 12.398], [7.31, 6.149, 12.429], [4.58, 10.457, 12.441], [6.088, 2.202, 12.498], [3.241, 6.278, 12.497], [1.757, 2.095, 12.518], [5.391, 7.924, 12.941], [7.971, 0.516, 12.947], [2.407, 8.812, 12.937], [2.747, 12.269, 12.95], [5.105, 4.573, 12.961], [8.223, 3.786, 12.965], [8.086, 8.376, 13.785], [6.681, 10.484, 13.858], [1.138, 6.28, 13.888], [5.322, 0.071, 13.908], [3.917, 2.136, 13.929], [2.51, 4.19, 13.935], [1.18, 11.025, 14.689], [3.838, 9.9, 14.682], [3.981, 6.876, 14.72], [6.645, 5.757, 14.733], [1.066, 1.569, 14.779], [6.749, 2.691, 14.785], [6.009, 8.412, 15.572], [1.821, 8.383, 15.569], [3.198, 0.028, 15.603], [7.409, 0.023, 15.61], [4.628, 4.229, 15.625], [0.416, 4.225, 15.63], [8.087, 6.842, 16.433], [2.531, 2.657, 16.468], [5.306, 11.001, 16.437], [8.094, 9.944, 16.419], [2.508, 5.778, 16.457], [5.292, 1.587, 16.462], [5.304, 6.311, 17.347], [8.082, 2.127, 17.374], [2.521, 10.474, 17.332], [6.694, 4.222, 17.378], [1.127, 0.037, 17.366], [3.912, 8.395, 17.338], [1.13, 7.87, 18.197], [3.91, 3.69, 18.216], [6.685, 12.02, 18.195], [6.698, 8.915, 18.195], [1.131, 4.751, 18.212], [3.91, 0.557, 18.213], [3.226, 6.316, 19.08], [6.002, 2.128, 19.092], [0.437, 10.476, 19.074], [7.392, 6.313, 19.081], [1.822, 2.126, 19.086], [4.607, 10.471, 19.084], [5.3, 4.742, 19.96], [8.081, 0.558, 19.963], [2.521, 8.914, 19.96], [5.306, 7.868, 19.958], [8.085, 3.694, 19.97], [2.518, 12.032, 19.967], [2.518, 4.219, 20.799], [5.304, 0.042, 20.808], [8.094, 8.395, 20.804], [3.908, 2.129, 20.809], [6.702, 10.48, 20.813], [1.134, 6.306, 20.803], [6.695, 5.765, 21.717], [1.111, 1.616, 21.689], [3.909, 9.937, 21.732], [3.907, 6.825, 21.728], [6.697, 2.665, 21.729], [1.135, 11.003, 21.721]]}, "structure_relaxed_in_r2scan": {"lattice_angstrom": [[8.349, 0.0, 0.0], [0.0, 12.523, 0.0], [0.723, -2.105, 38.387]], "species": ["Ge", "Ge", "Ge", "Ge", "Ge", "Ge", "Mo", "Mo", "Mo", "Mo", "Mo", "Mo", "Mo", "Mo", "Mo", "Mo", "Mo", "Mo", "Mo", "Mo", "Mo", "Mo", "Mo", "Mo", "P", "P", "P", "P", "P", "P", "P", "In", "In", "In", "In", "In", "In", "P", "P", "P", "P", "P", "P", "In", "In", "In", "In", "In", "In", "P", "P", "P", "P", "P", "P", "In", "In", "In", "In", "In", "In", "P", "P", "P", "P", "P", "P", "In", "In", "In", "In", "In", "In", "P", "P", "P", "P", "P", "P", "In", "In", "In", "In", "In", "In", "P", "P", "P", "P", "P", "P", "In", "In", "In", "In", "In", "In", "P", "P", "P", "P", "P", "P", "In", "In", "In", "In", "In", "In", "P", "P", "P", "P", "P", "P", "In", "In", "In", "In", "In", "In", "P", "P", "P", "P", "P", "P", "Mo", "Mo", "Mo", "Mo", "Mo", "Mo", "Mo", "Mo", "Mo", "Mo", "Mo", "Mo", "Mo", "Mo", "Mo", "Mo", "Mo", "Mo", "Ge", "Ge", "Ge", "Ge", "Ge", "Ge", "Mo", "Mo", "Mo", "Mo", "Mo", "Mo", "Mo", "Mo", "Mo", "Mo", "Mo", "Mo", "Mo", "Mo", "Mo", "Mo", "Mo", "Mo", "Ge", "Ge", "Ge", "Ge", "Ge", "Ge", "Mo", "Mo", "Mo", "Mo", "Mo", "Mo", "Mo", "Mo", "Mo", "Mo", "Mo", "Mo", "Mo", "Mo", "Mo", "Mo", "Mo", "Mo"], "cartesian_positions_angstrom": [[5.272, 10.509, -15.756], [3.816, 6.31, -15.768], [2.476, 2.15, -15.773], [8.037, 6.326, -15.762], [6.611, 2.148, -15.731], [1.024, 10.471, -15.747], [7.377, 8.912, -14.892], [4.59, 0.611, -14.88], [4.487, 3.684, -14.896], [1.797, 4.802, -14.904], [1.708, 7.838, -14.903], [7.294, 12.031, -14.838], [4.542, 8.402, -14.081], [7.307, 4.25, -14.056], [3.152, 10.497, -14.049], [1.761, 0.055, -14.049], [5.905, 6.298, -14.035], [0.392, 2.18, -14.084], [5.728, 10.8, -13.008], [2.987, 2.546, -13.084], [3.261, 5.945, -13.014], [5.994, 1.868, -13.014], [0.616, 9.981, -12.989], [0.134, 6.675, -12.996], [6.677, 8.424, -12.664], [1.162, 4.32, -12.658], [2.429, 8.307, -12.676], [3.911, 0.128, -12.618], [5.098, 4.216, -12.619], [7.849, 12.025, -12.481], [8.217, 1.496, -11.79], [7.178, 6.354, -10.436], [2.307, 6.181, -10.396], [1.57, 10.311, -10.37], [2.221, 2.076, -10.387], [6.05, 10.513, -10.294], [6.052, 2.117, -10.244], [6.328, 8.342, -8.916], [6.309, 4.308, -8.952], [2.106, 12.442, -8.939], [2.121, 8.283, -8.863], [2.07, 4.137, -8.828], [6.255, 0.034, -8.754], [4.136, 12.492, -7.345], [4.206, 4.214, -7.423], [4.23, 8.323, -7.418], [0.057, 12.535, -7.382], [-0.019, 4.164, -7.372], [0.029, 8.352, -7.365], [4.175, 2.106, -5.926], [4.182, 6.263, -5.902], [4.177, 10.399, -5.901], [0.004, 2.085, -5.895], [-0.002, 6.259, -5.895], [0.009, 10.445, -5.9], [6.262, 10.436, -4.428], [6.262, 2.087, -4.428], [6.262, 6.262, -4.428], [2.087, 10.436, -4.428], [2.087, 2.087, -4.428], [2.087, 6.262, -4.428], [6.262, 0.0, -2.952], [6.262, 4.174, -2.952], [6.262, 8.349, -2.952], [2.087, 0.0, -2.952], [2.087, 4.174, -2.952], [2.087, 8.349, -2.952], [0.0, 8.349, -1.476], [0.0, 12.524, -1.476], [0.0, 4.174, -1.476], [4.174, 8.349, -1.476], [4.174, 12.524, -1.476], [4.174, 4.174, -1.476], [0.0, 10.436, 0.0], [0.0, 2.087, 0.0], [0.0, 6.262, 0.0], [4.174, 10.436, 0.0], [4.174, 2.087, 0.0], [4.174, 6.262, 0.0], [2.087, 6.262, 1.476], [2.087, 10.436, 1.476], [2.087, 2.087, 1.476], [6.262, 6.262, 1.476], [6.262, 10.436, 1.476], [6.262, 2.087, 1.476], [2.087, 8.349, 2.952], [2.087, 0.0, 2.952], [2.087, 4.174, 2.952], [6.262, 8.349, 2.952], [6.262, 0.0, 2.952], [6.262, 4.174, 2.952], [4.174, 4.174, 4.428], [4.174, 8.349, 4.428], [4.174, 12.524, 4.428], [0.0, 4.174, 4.428], [0.0, 8.349, 4.428], [0.0, 0.0, 4.428], [4.299, 6.273, 5.908], [4.242, 10.43, 5.899], [4.142, 2.085, 5.888], [0.126, 6.268, 5.899], [0.015, 10.435, 5.891], [-0.024, 2.084, 5.902], [6.218, 2.04, 7.35], [6.414, 6.347, 7.383], [6.316, 10.412, 7.423], [2.068, 2.101, 7.365], [2.225, 6.272, 7.379], [2.13, 10.402, 7.314], [6.325, 4.181, 8.727], [1.965, 12.493, 8.765], [2.177, 4.181, 8.891], [6.09, 12.503, 8.906], [6.628, 8.382, 8.984], [2.345, 8.368, 8.849], [8.262, 0.119, 10.294], [0.001, 4.084, 10.293], [4.439, 8.31, 10.356], [4.321, 4.28, 10.349], [3.966, -0.002, 10.416], [8.762, 8.317, 10.622], [0.345, 10.562, 12.456], [7.184, 6.217, 12.492], [4.576, 10.462, 12.479], [6.066, 2.204, 12.553], [3.148, 6.284, 12.538], [1.704, 2.125, 12.563], [5.289, 7.983, 12.971], [7.937, 0.498, 12.981], [2.066, 8.612, 12.971], [2.846, 12.346, 12.969], [5.006, 4.569, 13.002], [8.2, 3.834, 13.004], [7.991, 8.335, 13.944], [6.641, 10.479, 13.94], [1.036, 6.251, 14.001], [5.286, 0.077, 13.971], [3.882, 2.144, 13.986], [2.466, 4.201, 14.009], [1.133, 11.031, 14.693], [3.772, 9.949, 14.701], [3.896, 6.864, 14.778], [6.584, 5.748, 14.804], [1.041, 1.578, 14.821], [6.694, 2.694, 14.829], [5.912, 8.42, 15.656], [1.785, 8.405, 15.641], [3.133, 0.014, 15.671], [7.372, 0.025, 15.667], [4.587, 4.237, 15.7], [0.353, 4.203, 15.708], [8.01, 6.841, 16.527], [2.483, 2.647, 16.543], [5.225, 10.991, 16.499], [8.065, 9.966, 16.497], [2.463, 5.781, 16.533], [5.259, 1.592, 16.533], [5.253, 6.316, 17.43], [8.038, 2.125, 17.445], [2.466, 10.472, 17.417], [6.648, 4.22, 17.448], [1.078, 0.03, 17.426], [3.857, 8.396, 17.409], [1.086, 7.877, 18.261], [3.87, 3.696, 18.282], [6.656, 12.019, 18.261], [6.645, 8.925, 18.26], [1.076, 4.757, 18.281], [3.866, 0.547, 18.274], [3.18, 6.321, 19.146], [5.951, 2.122, 19.145], [0.389, 10.472, 19.15], [7.343, 6.318, 19.146], [1.784, 2.121, 19.136], [4.562, 10.47, 19.145], [5.258, 4.742, 20.024], [8.03, 0.565, 20.019], [2.475, 8.916, 20.024], [5.268, 7.881, 20.026], [8.042, 3.693, 20.03], [2.471, 12.031, 20.022], [2.479, 4.215, 20.842], [5.263, 0.037, 20.859], [8.039, 8.396, 20.864], [3.868, 2.122, 20.86], [6.658, 10.487, 20.873], [1.09, 6.307, 20.85], [6.659, 5.789, 21.759], [1.093, 1.626, 21.729], [3.86, 9.95, 21.787], [3.859, 6.819, 21.767], [6.653, 2.658, 21.768], [1.078, 11.002, 21.789]]}}], "notes_on_the_results": {"notes": ["in cell 1 the two interfaces together are rich in the semiconductor's anions, as the search could choose among a face's endings and add atoms; a real contact with fewer to draw on could have another barrier", "the search could add or remove atoms at the chemical potentials given, as if from a reservoir, and the interface energy includes what that gained; had the two crystals been their only source, with pure elements left over, the same cells would give 1.19 J/m², or less if those elements reacted in turn"]}, "run_times": ["structure search with the learned potential PET-MAD, 2 runs (186 to 193 atoms): 835 to 1,019 s each on 16 vCPUs (AMD EPYC).", "r²SCAN relaxation in our DFT code (193 atoms): 754 s on 16 vCPUs (AMD EPYC).", "r²SCAN single point in our DFT code (193 atoms): 435 s on 60 vCPUs (Intel Xeon)."]}